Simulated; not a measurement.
{"formula": "Hf2RuIr", "space_group": "P4/mmm", "property": "Mössbauer parameters", "of": {"nucleus": "193Ir"}, "method": {"name": "r²SCAN", "program": "dft", "known_error": "These runs use's own PAW data, which differ from the ground state's."}, "notes": ["Spin–orbit coupling is left out, which can move the gradients at and beside Hf and Ir. In our tests it moved some heavy elements' by next to nothing, and Bi's in Bi₂Se₃ by over half."], "structure": {"cell": {"a": 3.287, "c": 6.339}, "sites": [["Hf", "2g", 0, 0, 0.2499], ["Ru", "1c", 0.5, 0.5, 0], ["Ir", "1d", 0.5, 0.5, 0.5]], "relaxed_in": "r²SCAN", "starting_structure": "a calculated one from the Alexandria database"}, "values": {"sites": {"Ir": {"isomer_shift_mm_per_s": 1.43, "quadrupole_splitting_mm_per_s": -1.17, "Vzz_1e21_V_per_m2": -7.56, "asymmetry": 0, "Vzz_axis": "along c"}}}, "ground_state": {"method": "r²SCAN", "program": "dft", "energy_above_hull_meV_per_atom": 55, "magnetic_order": "none"}, "notes_on_the_results": {"notes": ["The parameters are for atoms at rest. Velocities are for the γ ray of 73 keV. The splitting has the sign of eQVzz, for the ground level's tabulated quadrupole moment Q of +751 mb (Stone, IAEA, INDC(NDS)-0833, 2021).", "By Löwdin's projections in the DFT code, Ir's d orbitals hold 8.00 electrons, and dxy + dx²−y² − (dxz + dyz)/2 − dz² is +0.09, with z along the axis of Vzz. These counts move charge from anions to cations, so they compare only between sites with like neighbours, and to about 0.03 electron. A positive imbalance makes Vzz more positive, but uneven p orbitals, which aren't counted, often outweigh it.", "The isomer shift is against Ir metal, from the density at the nucleus by a straight line that is fitted to the measured shifts of 7 sites. So few sites make the known error itself unsure, and five of them are complex ions, which we calculated in salts of our own choice."]}, "run_times": {"this_property": ["r²SCAN single point with electric field gradients (4 atoms, 14,872 k-points): 2.4 min on 4 vCPUs (Intel Xeon).", "r²SCAN single point with electric field gradients on a coarser k-mesh as a check (4 atoms, 5,776 k-points): 44 s on 4 vCPUs (Intel Xeon).", "r²SCAN single point (4 atoms, 3,072 k-points): 45 s on 4 vCPUs (Intel Xeon).", "Together these used 16 vCPU-minutes."]}}